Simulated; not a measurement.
{"formula": "Sc4NiRh2", "space_group": "R-3m", "property": "plasma frequency and Fermi velocity", "method": {"name": "r²SCAN", "program": "The DFT code and BoltzTraP2 26.3.1", "known_error": "In our tests on 28 metals, its plasma frequencies missed the measured ones by 13% in the median and were mostly too high, most of all in the magnets Fe and FeSn, at 1.7 and 2.6 times the measured."}, "notes": ["BoltzTraP2 interpolated the bands from 169 irreducible k-points. The sums over the Fermi surface are at 300 K, without spin–orbit coupling. The plasma frequency is Drude's, unscreened. All electrons are taken to have one mean free path λ, which isn't calculated. Correlations that make electrons heavier are left out."], "values": {"plasma_frequency_eV": 4.09, "rms_fermi_velocity_1e5_m_per_s": 4.8, "resistivity_times_mean_free_path_1e-16_ohm_m2": 14.5, "lowest_plasma_frequency_eV": 4.08, "highest_plasma_frequency_eV": 4.09, "resistivity_times_mean_free_path_along_best_axis_1e-16_ohm_m2": 14.4, "resistivity_times_mean_free_path_along_worst_axis_1e-16_ohm_m2": 14.6}, "structure": {"cell": {"a": 4.485, "c": 22.04}, "sites": [["Sc", "6c", 0, 0, 0.1258], ["Sc", "6c", 0, 0, 0.3769], ["Ni", "3a", 0, 0, 0], ["Rh", "6c", 0, 0, 0.2529]], "relaxed_in": "r²SCAN", "starting_structure": "a calculated one from the Alexandria database"}, "ground_state": {"method": "r²SCAN", "program": "dft", "energy_above_hull_meV_per_atom": 30, "magnetic_order": "none"}, "notes_on_the_results": {"notes": ["The plasma frequency is 4.08 eV in the ab plane and 4.09 along c, with a root mean square of 4.09. On their own k-mesh, these sums have 0.51 states per eV and atom at the Fermi level.", "The resistivity times λ is 14.6 × 10⁻¹⁶ Ω m² in the ab plane and 14.4 along c, with a harmonic mean of 14.5."]}, "run_times": {"this_property": ["r²SCAN single point with band energies, 2 runs (7 atoms, 392 k-points): 14 s (bands at 88 k-points) and 21 s (bands at 169 k-points) on 4 vCPUs (AMD EPYC).", "r²SCAN single point with band energies (7 atoms, 392 k-points, bands at 320 k-points): 11 s on 16 vCPUs (AMD EPYC).", "BoltzTraP2, band interpolation and Boltzmann transport, 2 runs (7 atoms, 4 bands): 4 s (88 irreducible k-points) and 5 s (169 irreducible k-points) on 4 vCPUs (AMD EPYC).", "Together these used 5.9 vCPU-minutes."]}}